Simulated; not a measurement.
{"formula": "Bi3CoO6", "space_group": "Cmc2_1", "property": "relaxed structure and formation energy", "method": {"name": "r²SCAN+U (U = 2.3 eV on Co)", "program": "dft", "known_error": "On oxides and halides with a U in our tests, it missed measured formation enthalpies by 0.03 eV per atom and volumes by 1% on average. Its competing phases and elements may have used one too. Put on one zero, their energies agreed within 0.13 meV per atom in nine of ten, but about one magnetic run in fifty ended in another state."}, "notes": ["A learned potential took the relaxation's first steps, and DFT finished it. No distortion of lower symmetry was looked for, except any that an order of spins or orbitals brings, so the crystal may be unstable against one.", "The values with spin–orbit coupling rest on a further run, with no atom moved and the spins started along c. All the others leave it out. In our tests on four compounds of Pb, formation energies lay 0.12 eV per atom below measured enthalpies on average without the coupling, and 0.03 below with it.", "The hull is built from a list of measured and predicted phases of these elements, in the same method. Most of those were relaxed by a learned potential and then loosely by DFT, which in a few left the potential's cell as it was.", "The energies of the metals with a U, and of O₂, F₂ and Cl₂, each have a shift that is fitted to measured formation enthalpies.", "A label such as Bi1 counts that element's sites, in the structure's order.", "The formation energy is relative to rhombohedral Bi, Co's fitted energy and O₂'s fitted energy.", "Our list of phases has no other structure of this formula, so none was compared.", "Its gap is called direct or indirect in the zone of the magnetic cell, which is twice as large as the crystal's primitive cell and folds its bands.", "In our tests on oxides, the gap in r²SCAN with a U missed measured ones by 0.5 eV on average, and was about as often too wide as too narrow.", "r²SCAN+U can choose the wrong magnetic order, or give one to a crystal that really has none."], "caution": "Some of these results are doubtful; see the notes after them.", "structure": {"cell": {"a": 9.57, "b": 11.808, "c": 5.444}, "sites": [["Bi", "4a", 0, 0.1018, 0], ["Bi", "8b", 0.1961, 0.3799, -0.0078], ["Co", "4a", 0, 0.3104, 0.5412], ["O", "4a", 0, 0.2722, 0.2207], ["O", "4a", 0, 0.4377, 0.7292], ["O", "8b", 0.1499, 0.0352, 0.2621], ["O", "8b", 0.1648, 0.248, 0.7051]], "relaxed_in": "r²SCAN+U (U = 2.3 eV on Co)", "before_relaxation": {"source": "a calculated one from the Alexandria database", "space_group": "Cmc2_1", "cell": {"a": 9.457, "b": 11.668, "c": 5.586}, "sites": [["Bi", "4a", 0, 0.1021, 0], ["Bi", "8b", 0.1961, 0.3843, 0.0186], ["Co", "4a", 0, 0.3133, 0.5608], ["O", "4a", 0, 0.28, 0.2435], ["O", "4a", 0, 0.4453, 0.736], ["O", "8b", 0.1543, 0.0226, 0.2684], ["O", "8b", 0.16, 0.2422, 0.7297]]}}, "values": {"formation_energy_eV_per_atom": -1.253, "energy_above_hull_meV_per_atom": 89, "band_gap_eV": 1.41, "gap_is_direct": false, "least_direct_gap_eV": 1.6, "density_g_per_cm3": 8.44, "volume_Å3_per_atom": 15.38, "magnetic_order": "antiferromagnetic", "kind_of_order_is_decided_in_this_method": true, "net_moment_μB_per_formula_unit": 0.0, "formation_energy_with_spin_orbit_eV_per_atom": -1.112, "band_gap_with_spin_orbit_eV": 1.36, "dimensions_of_bonding": 3, "is_polar": true, "nearest_neighbours_Å": {"Co–O": 1.8, "Bi–O": 2.17}, "neighbours": {"Bi1": "7 O (5 at 2.17 to 2.52 and 2 at 2.84 Å)", "Bi2": "6 O at 2.18 to 2.77 Å [1 more O at 3.14 Å]", "Co": "4 O (1 at 1.80, 1 at 1.82 and 2 at 1.96 Å) [CoO₄, with angles of 93, 107, 110 and 139°]", "O1": "1 Co at 1.80 Å and 3 Bi (1 at 2.34 and 2 at 2.59 Å)", "O2": "1 Co at 1.82 Å and 2 Bi at 2.46 Å", "O3": "4 Bi (2 at 2.17 to 2.18 and 2 at 2.52 to 2.77 Å, the nearest two 131° apart)", "O4": "1 Co at 1.96 Å and 3 Bi (1 at 2.23, 1 at 2.32 and 1 at 2.84 Å)"}, "shortest_distances_of_other_pairs_Å": {"Bi–Co": 3.2, "Bi–Bi": 3.63}, "lowest_mixture_of_other_formulas": [{"formula": "Bi2O3", "space_group": "P2_1/c", "share_of_atoms": 0.583, "formation_energy_eV_per_atom": -1.373, "structure_is_from": "the Materials Project"}, {"formula": "Co3O4", "space_group": "Fd-3m", "share_of_atoms": 0.233, "formation_energy_eV_per_atom": -1.309, "structure_is_from": "the Materials Project"}, {"formula": "Bi4O7", "space_group": "P-1", "share_of_atoms": 0.183, "formation_energy_eV_per_atom": -1.291, "structure_is_from": "the Materials Project"}], "energy_above_that_mixture_meV_per_atom": 89}, "notes_on_the_results": {"notes": ["Through its 7 O, Bi1 shares edges with 8 Bi and 1 Co, and corners with 2 Bi and 1 Co. Through its 6 O, Bi2 shares edges with 4 Bi and 1 Co, and corners with 5 Bi (Bi–O–Bi 104 to 137°) and 2 Co. Through its 4 O, Co shares edges with 3 Bi, and corners with 5 Bi.", "Occupations of the d shells' natural orbitals, out of 1 for each spin, with U = 2.3 eV on Co: Co, majority 1.00 × 2, 0.99 × 2, 0.98 and minority 0.99, 0.37, 0.25 × 2, 0.17.", "The electrons with a U may settle in several states, and this is the lowest that a search found in this cell."]}, "run_times": {"relaxation_and_ground_state": ["The learned potential PET-OMat, first guess at the structure, which DFT may not use (20 atoms): 9 s on 4 vCPUs (AMD EPYC).", "r²SCAN+U single point, 9 runs: from 18 s (20 atoms, 32 k-points, light settings) to 32 s (20 atoms, 48 k-points, spin-polarised, light settings) on 4 vCPUs (AMD EPYC), summing to 4.1 min.", "r²SCAN+U single point, 7 runs (spin-polarised): from 16 s (40 atoms, 16 k-points, light settings) to 77 s (40 atoms, 60 k-points) on 16 vCPUs (AMD EPYC), summing to 3.5 min.", "r²SCAN+U search for the lowest filling of the orbitals, 2 runs (spin-polarised, light settings): 32 s (40 atoms, 4 k-points) and 76 s (20 atoms, 8 k-points) on 4 vCPUs (AMD EPYC).", "r²SCAN+U relaxation (20 atoms, 36 k-points, spin-polarised, 11 steps): 43 s on 16 vCPUs (AMD EPYC).", "r²SCAN+U single point with band energies, 4 runs (40 atoms, spin-polarised): from 29 s (12 k-points, bands at 14 k-points) to 2.1 min (60 k-points, bands at 54 k-points) on 16 vCPUs (AMD EPYC), summing to 5.3 min.", "r²SCAN+U+SOC single point with band energies (40 atoms, 12 k-points, bands at 14 k-points): 9.1 min on 16 vCPUs (AMD EPYC).", "Together these used 5.4 vCPU-hours."]}}